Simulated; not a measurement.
{"formula": "YAgSn", "space_group": "P6_3mc", "property": "vacancy", "of": {"defect": "Y vacancy", "charge": 0}, "method": {"name": "r²SCAN supercell, relaxed in a fixed cell", "program": "dft", "known_error": "In 25 pure metals the vacancy's energy was 0.3 eV from the measured one on average and up to 1.1 eV off; no alloy or metallic compound was checked, and of magnetic compounds only two oxides, whose O vacancies were 0.3 and 0.9 eV too high."}, "notes": ["The values leave out spin–orbit coupling."], "caution": "The crystal's structure or ground state is in some doubt; see the notes after the results.", "values": {"formation_energy_with_its_atom_put_in_its_element_eV": null, "element_as": null, "change_of_net_moment_muB": null}, "structure": {"cell": {"a": 4.705, "c": 7.447}, "sites": [["Y", "2a", 0, 0, 0], ["Ag", "2b", "1/3", "2/3", 0.1854], ["Sn", "2b", "1/3", "2/3", 0.7806]], "relaxed_in": "r²SCAN", "starting_structure": "a calculated one from the Materials Project"}, "ground_state": {"method": "r²SCAN", "program": "dft", "energy_above_hull_meV_per_atom": 0, "magnetic_order": "none"}, "notes_on_the_results": {"notes": ["Its energy isn't settled. It seems to shift the Fermi level of so small a supercell, which can make its energy far too high. In a supercell of 48 atoms that repeats every 9.4 Å, the calculation gave 3.18 eV for the vacancy, against hcp Y (space group P6_3/mmc, ferromagnetic in r²SCAN, unlike the real metal; the moments lower that metal by about 40 meV per Y atom). A lone vacancy's energy in this crystal may be very different, so nothing here counts as a value. A learned potential (PET-OMat) gave DFT its first guess.", "The remaining notes are on the crystal's structure and ground state.", "Learned potentials relaxed some other structures of this formula and put them higher, and DFT didn't calculate them, so one may still be lower."]}, "run_times": {"this_property": ["The learned potential PET-OMat, relaxations of a supercell with a vacancy (47 atoms, 1 defect position): 28 s on 16 vCPUs (AMD EPYC).", "r²SCAN relaxation in a fixed cell, 2 runs (18 k-points, 4 steps): 32 s (48 atoms) and 35 s (47 atoms) on 16 vCPUs (AMD EPYC).", "r²SCAN single point, 4 runs (47 atoms): from 21 s (18 k-points) to 71 s (144 k-points) on 16 vCPUs (AMD EPYC), summing to 3.3 min.", "r²SCAN single point, 2 runs (6 atoms): 4 s (144 k-points) and 9 s (1,152 k-points) on 4 vCPUs (AMD EPYC).", "Together these used 79 vCPU-minutes.", "Its runs, timed or not, include those on the perfect crystal, but not any shared ones behind its element's energy."]}}